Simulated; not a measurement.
{"formula": "Sc5Al2Sn", "space_group": "I4/mcm", "property": "orbital make-up of the electronic states", "method": {"name": "r²SCAN, with Löwdin's projections of the states", "program": "our DFT code", "known_error": "In our tests on 61 crystals, our DFT code and VASP agreed within 0.05 eV on a centre and 1 point on a share nine times in ten, but another choice of orbitals often changes a share by 10 to 60% of itself, and typically moves a centre by 0.1 eV, or by 0.3 for an early metal's d and 0.7 for a metal's p."}, "notes": ["Our DFT code projects the states on free atoms' orbitals, made orthogonal by Löwdin's method, and our own script averages over energy, so counts and shares are approximate.", "A shell's centre is the mean energy of the middle 80% of its filled states, over all its element's atoms, and its marks are the means around their 10% and 90% points. Its count includes its share of the bonds, so a formally empty shell has one too.", "Energies are from the Fermi level, and states are counted down to −17 eV. A shell may have gaps between its marks, so its centre is a mean and needn't be a level. Weight in a distant band can pull a mark far out, and the centre too.", "Densities of states are of both spins, and are converged to about 5%, except beside narrow peaks and in dips. Those at the Fermi level are averaged over about 0.1 eV, so beside a steep edge they take in its tail.", "The rest of the states lies in shells that aren't named, such as most elements' outer s, or in no orbital, as between the atoms. Most metals' empty p shells aren't projected on, so their neighbours' counts and shares take in part of that weight.", "The d shell of Sc is wide enough to take in part of the neighbours' states, so its weight in the filled states and at the Fermi level can be too high.", "These states are calculated without spin–orbit coupling, which would split Sn 5p."], "values": {"filled_shells": {"Sc 3d": {"electrons_per_atom": 1.8, "centre_eV": -1.28, "lower_mark_eV": -3.9, "upper_mark_eV": -0.2}, "Al 3p": {"electrons_per_atom": 2.7, "centre_eV": -1.86, "lower_mark_eV": -4.5, "upper_mark_eV": -0.6}, "Sn 5s": {"electrons_per_atom": 1.4, "centre_eV": -7.73, "lower_mark_eV": -8.3, "upper_mark_eV": -5.1}, "Sn 5p": {"electrons_per_atom": 3.4, "centre_eV": -2.35, "lower_mark_eV": -3.9, "upper_mark_eV": -0.9}}, "states_at_the_fermi_level_per_eV_per_atom": 0.62, "mean_states_per_eV_per_atom_in_ranges_from_the_fermi_level": {"−1.5 to 0 eV": 0.86, "−0.3 to 0 eV": 0.82, "0 to 0.3 eV": 0.65, "0 to 1.5 eV": 0.94}, "shares_at_the_fermi_level_percent": {"Sc 3d": 79, "Al 3p": 10, "Sn 5p": 2, "the rest": 9}, "states_at_the_fermi_level_per_eV_per_atom_of_its_element": {"Sc 3d": 0.77, "Al 3p": 0.26, "Sn 5s": 0.001, "Sn 5p": 0.076}}, "structure": {"cell": {"a": 7.621, "c": 12.128}, "sites": [["Sc", "4c", 0, 0, 0], ["Sc", "16l", 0.158, 0.658, 0.1489], ["Al", "8h", 0.3654, 0.8654, 0], ["Sn", "4a", 0, 0, 0.25]], "relaxed_in": "r²SCAN", "starting_structure": "a calculated one from the Alexandria database"}, "ground_state": {"method": "r²SCAN", "program": "our DFT code", "energy_above_hull_meV_per_atom": 30, "magnetic_order": "none"}, "notes_on_the_results": {"notes": ["Within 1.5 eV of the Fermi level the density of states, per eV and atom and averaged over about 0.1 eV, is highest (1.50) at +0.50 eV. It stays above half of that from +0.23 to +1.23 eV. Within 1.5 eV of the Fermi level it is lowest (0.53) at +1.40 eV."]}, "run_times": {"this_property": ["Our DFT code, r²SCAN single point with density of states (16 atoms, 6×6×6 k-mesh, 11×11×11 k-mesh for the density of states): 31 s on 16 vCPUs (AMD EPYC)."]}}